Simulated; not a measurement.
{"formula": "SrMgPH", "space_group": "R-3m", "property": "band gap", "method": {"name": "HSE06, without phonons or spin–orbit coupling, but for the values that name the coupling", "program": "dft", "known_error": "In our tests on 150 semiconductors to which it gave 1 to 4 eV, HSE06 missed the measured gap by 0.3 eV on average, and was up to about 1 eV too narrow in ionic ones."}, "notes": ["Coordinates of k are in the reciprocal axes of the conventional cell."], "values": {"band_gap_eV": 2.3, "gap_type": "indirect", "valence_top_at": "Γ", "conduction_bottom_at": "zone-boundary point k = (0.5, 0, 0.5)", "least_direct_gap_eV": 2.91, "least_direct_gap_at": "zone-boundary point k = (0.5, 0, 0.5)", "band_gap_with_spin_orbit_eV": 2.3}, "structure": {"cell": {"a": 4.267, "c": 31.846}, "sites": [["Sr", "6c", 0, 0, 0.1138], ["Mg", "6c", 0, 0, 0.3039], ["P", "6c", 0, 0, 0.3868], ["H", "6c", 0, 0, 0.1929]], "relaxed_in": "r²SCAN", "starting_structure": "a calculated one, made by putting other elements into a structure from the Materials Project or the Crystallography Open Database and relaxing it with the learned potential PET-OMat"}, "ground_state": {"method": "r²SCAN", "program": "dft", "energy_above_hull_meV_per_atom": 16, "band_gap_eV": 1.84, "magnetic_order": "none"}, "notes_on_the_results": {"notes": ["Spin–orbit coupling doesn't change the gap in r²SCAN on this structure, and so is taken not to change HSE06's."]}, "run_times": {"this_property": ["HSE06 single point with band energies (8 atoms, 64 k-points, bands at 2 k-points): 12 s on 16 vCPUs (AMD EPYC).", "r²SCAN+SOC single point with band energies (8 atoms, 64 k-points, with a search for the band edges over many further k-points): 8 s on 16 vCPUs (AMD EPYC).", "Together these used 5.3 vCPU-minutes.", "Of these, the runs added for a study of the band edges with spin–orbit coupling (methods run: r²SCAN+SOC) used 2.1 vCPU-minutes.", "A calculation may also rest on runs that weren't added for it."]}}